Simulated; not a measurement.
{"material": "amorphous In₃₅Zn₂₅Ge₂₁Sn₁₉ oxide", "nominal_atomic_percent": {"Ge": 8.16, "In": 13.59, "O": 61.17, "Sn": 7.38, "Zn": 9.71}, "how_its_cells_were_made": "The learned potential PET-MAD-S 1.6 cooled 6 melts of about 102 atoms (starting temperature 3400 to 3900 K) at 74 to 86 K/ps, with its pressure corrected to DFT's, to 45% of their starting temperature, and then to 300 K in a few ps. VASP, in r²SCAN+rVV10 without spin, then relaxed each glass's atoms and volume at 0 K. Springs kept the hot anions from pairing. So fast a quench leaves more disorder than a real glass has, and the composition may really crystallise or unmix.", "cells": 6, "density": {"method": "The volume that VASP's r²SCAN+rVV10 gave after the learned potential's quench.", "known_error": "It was 4% from the measured density (root mean square) in 45 oxide glasses and dense films.", "g_per_cm3": 6.06}, "thermal_conductivity": {"method": "Calculated by the harmonic theory of Allen and Feldman, in r²SCAN+rVV10 without spin, by our plane-wave PAW DFT code. That relaxed each cell's atoms again at its volume, to 0.003 eV/Å, and found its force constants by perturbation theory, at 500 eV and Γ. They were interpolated to 4×4×4 wavevectors, with the long-ranged forces of the Born charges. A mode's diffusivity sums its couplings to the others by the heat flux, and we gave that sum's delta function a Gaussian's standard deviation of 0.96 to 1 meV, which is four spacings of the lower half of the modes. The modes have Bose–Einstein statistics, and the structure is frozen at every temperature. Anharmonicity, the long free paths of sound waves, any electrons' heat and a film's interfaces are left out.", "known_error": "It usually reads low, and it failed its check on films. For about 55 bulk oxide glasses at room temperature, it gave a median 0.8 of the measured value, and 0.65 to 1.1 for eight in ten. About a quarter of those were measured as diffusivities, which we multiplied by our own heat capacities. For 19 oxide and nitride films the median was 0.8 too, but that range was 0.5 to 1.6, and it predicted the changes between one laboratory's films no better than assuming none. In–Zn and In–Ga–Zn oxides read 0.45 to 0.75, and no oxide of Hf or Zr could be checked. Other temperatures are nearly unchecked, and the cold values can be much lower still, as Si₃N₄'s was at 100 K.", "numerical_tests": "In tests on three to fourteen oxide cells each, other k-points, a higher cutoff or HSE06 moved the value at 300 K by under 2%. Twice the atoms moved Al₂O₃'s by 2%, and SiO₂'s by −1 ± 8%. VASP's force constants, with our own sum, agreed within 3% in two cells.", "cautions": ["Some of these results are doubtful; see the notes after them."], "at_300_k_w_per_m_k": 0.73, "its_standard_error_over_the_cells": 0.01, "by_cell_at_300_k_w_per_m_k": {"1": 0.74, "2": 0.732, "3": 0.698, "4": 0.717, "5": 0.715, "6": 0.778}, "thermal_diffusivity_at_300_k_mm2_per_s": 0.293, "by_temperature_w_per_m_k": {"100 K": 0.427, "150 K": 0.552, "200 K": 0.634, "250 K": 0.691, "300 K": 0.73, "400 K": 0.778, "500 K": 0.804, "600 K": 0.819}, "notes_on_the_results": {"cautions": ["In cell 4, the Bragg reflections are near or over our limit for a glass, so there may be some crystalline order."]}}, "minimum_thermal_conductivity": {"method": "Cahill and Pohl's formula, for comparison, with the speeds of sound from Voigt's averages of VASP's r²SCAN+rVV10 elastic constants. For those a learned potential proposed how the ions follow a strain.", "known_error": "For about 75 oxides and nitrides, the value at 300 K was a median 1.0 times the measured one, and 0.7 to 1.6 for eight in ten. Such cells' Young's moduli average about a fifth under the measured ones, so the speeds are probably a tenth low.", "longitudinal_and_transverse_speeds_km_per_s": [5.0, 2.56], "at_300_k_w_per_m_k": 0.92, "at_high_temperature_w_per_m_k": 1.0}, "thermodynamics": {"method": "Our harmonic sums over the same r²SCAN+rVV10 modes of our DFT code, at constant volume.", "known_error": "They weren't checked against measurements. They leave out anharmonicity, expansion, the glass transition and the configurational entropy.", "heat_capacity_j_per_g_k": {"100 K": 0.185, "150 K": 0.267, "200 K": 0.329, "250 K": 0.376, "300 K": 0.411, "400 K": 0.456, "500 K": 0.481, "600 K": 0.496}, "vibrational_entropy_at_300_k_j_per_k_and_mole_of_atoms": 21.2, "zero_point_energy_mev_per_atom": 66.0}, "vibrations": {"method": "Our sums over the same harmonic r²SCAN+rVV10 modes and Allen–Feldman diffusivities of our DFT code, with the cells pooled. A participation ratio is 1 where all atoms share a mode's energy equally.", "known_error": "They weren't checked against measurements. In four cells of various glasses, VASP's wavenumbers agreed within about 5 cm⁻¹ (root mean square). So small a cell describes the lowest band poorly, and overstates a localised mode's participation ratio.", "columns": ["per cent of the modes", "their mean diffusivity in mm²/s", "per cent of the conductivity at 300 K", "their mean participation ratio at Γ", "per cent of the infrared intensity at Γ, by the Born charges of every cell"], "by_wavenumber_per_cm": {"0 to 50": [1.8, 0.791, 6.5, 0.19, 0.2], "50 to 100": [9.1, 0.458, 18.4, 0.28, 1.2], "100 to 150": [11.5, 0.398, 19.8, 0.33, 2.5], "150 to 200": [9.8, 0.357, 14.7, 0.39, 4.3], "200 to 250": [9.1, 0.279, 10.3, 0.39, 5.8], "250 to 300": [7.7, 0.211, 6.3, 0.38, 6.1], "300 to 350": [6.3, 0.195, 4.5, 0.31, 7.2], "350 to 400": [5.3, 0.173, 3.1, 0.24, 8.1], "400 to 450": [5.6, 0.197, 3.5, 0.22, 12.6], "450 to 500": [5.8, 0.219, 3.7, 0.23, 11.5], "500 to 550": [5.9, 0.214, 3.4, 0.21, 9.3], "550 to 600": [4.7, 0.198, 2.3, 0.18, 7.5], "600 to 650": [4.3, 0.152, 1.5, 0.13, 5.0], "650 to 700": [3.4, 0.092, 0.6, 0.11, 4.8], "700 to 750": [3.7, 0.118, 0.8, 0.1, 6.3], "750 to 800": [3.0, 0.09, 0.4, 0.08, 3.7], "800 to 850": [2.4, 0.047, 0.2, 0.05, 3.0], "850 to 900": [0.2, 0.02, 0.0, 0.02, 0.2], "900 to 950": [0.3, 0.017, 0.0, 0.02, 0.5]}}, "dielectric_response": {"method": "Perturbation theory in r²SCAN+rVV10 by our DFT code, on a shifted 2×2×2 mesh, with the ions' part from the harmonic modes at Γ. One soft mode can dominate that part in a cell, so these are medians over every cell.", "known_error": "These weren't themselves checked against measurements. In 356 oxide cells both constants were a median 2% above those of a method in VASP, whose static constant erred by about 25% against measured oxides. That one was 1.6 to 1.8 times too high for five of nine films with much La or Zr, and only 0.4 to 0.6 of the four highest measured constants, those of Nb₂O₅, SrTa₂O₆, LaLuO₃ and a bismuth borate.", "electronic_dielectric_constant": 4.09, "static_dielectric_constant": 13.9, "mean_born_charges_e": {"Ge": 3.44, "In": 3.29, "O": -2.02, "Sn": 4.0, "Zn": 2.18}}, "run_times": ["r²SCAN+rVV10 relaxation, perturbation theory with a field and Allen–Feldman sums in our DFT code, 6 runs (100 to 103 atoms): 621 to 777 s each on 16 vCPUs (AMD EPYC)."]}